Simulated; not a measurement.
{"formula": "Tl2PbMo2O8", "space_group": "R-3m", "property": "effective masses", "method": {"name": "r²SCAN without spin–orbit coupling or phonons, as the bare bands' conductivity masses, averaged over each edge's carriers at 300 K", "program": "The DFT code and BoltzTraP2 26.3.1", "known_error": "Without spin–orbit coupling, masses in compounds of Tl, Pb, Bi, Po or At can be far off, and in our tests on two lead chalcogenides were about four times the measured ones or more."}, "notes": ["A carrier's mass is the harmonic mean over directions.", "The distance to the next band is the least at one k-point, among the states within 0.1 eV of the edge.", "Spin–orbit coupling on its heavy atoms can change the masses markedly.", "Coordinates of k are in the reciprocal axes of the conventional cell.", "The remaining notes are on the crystal's structure and ground state.", "In a wide-gap oxide of Ti, V, Nb, Ta, Mo or W, the gap in r²SCAN is typically 0 to 15% below the measured edge of absorption, by our tests.", "With spin–orbit coupling a gap in r²SCAN is usually too narrow, so it needn't be nearer the real one than the gap without."], "values": {"electron_mass_mₑ": 1.9, "electron_masses_by_direction_mₑ": {"in the ab plane": 1.3, "along c": 34}, "electron_density_of_states_mass_mₑ": 5.7, "effective_density_of_conduction_states_at_300_K_per_cm3": 3.4e+20, "conduction_bottom_at": "Γ", "distance_to_the_next_conduction_band_eV": 0.0, "hole_mass_mₑ": 2.2, "hole_masses_by_direction_mₑ": {"in the ab plane": 1.9, "along c": 3.9}, "hole_density_of_states_mass_mₑ": 5.9, "effective_density_of_valence_states_at_300_K_per_cm3": 3.6e+20, "valence_top_at": "zone-boundary point k = (0, 0, 1.5)", "distance_to_the_next_valence_band_eV": 0.16}, "structure": {"cell": {"a": 6.05, "c": 21.601}, "sites": [["Tl", "6c", 0, 0, 0.1922], ["Pb", "3a", 0, 0, 0], ["Mo", "6c", 0, 0, 0.3948], ["O", "6c", 0, 0, 0.314], ["O", "18h", 0.1612, 0.8388, 0.5794]], "relaxed_in": "r²SCAN", "starting_structure": "a calculated one from the Materials Cloud three-dimensional crystals database, as copied in the data set Massive Atomic Diversity"}, "ground_state": {"method": "r²SCAN", "program": "dft", "energy_above_hull_meV_per_atom": 25, "magnetic_order": "none"}, "notes_on_the_results": {"notes": ["The conduction band comes within 0.02 eV of its bottom at the zone-boundary point k = (0, 0, 1.5) too.", "Two bands meet at the conduction bottom."]}, "run_times": {"this_property": ["r²SCAN single point with band energies (13 atoms, 50 k-points, bands at 32 k-points): 9 s on 4 vCPUs (AMD EPYC).", "r²SCAN single point with band energies, 4 runs (13 atoms, 50 k-points): from 11 s (bands at 204 k-points) to 18 s (bands at 260 k-points) on 16 vCPUs (AMD EPYC), summing to 59 s.", "BoltzTraP2, band interpolation and Boltzmann transport (13 atoms, 4 bands, 468 irreducible k-points): 4 s on 4 vCPUs (AMD EPYC).", "Together these used 17 vCPU-minutes."]}}